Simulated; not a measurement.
{"formula": "Ag4Ga3Al", "space_group": "C2/m", "property": "Bader charges", "method": {"name": "r²SCAN, with Bader's analysis of the density", "program": "our DFT code", "known_error": "In our tests on over 100 crystals, our DFT code's and VASP's mean charges of an element differed by 0.01 e in the median, and by about 0.3 e at most, in perchlorates, where our DFT code's match a calculation with all the electrons."}, "notes": ["Sites are numbered by element in the order of the structure's list, and are given only where an element's atoms differ by 0.05 e or more.", "A Bader charge is not an oxidation state: in a salt it's usually smaller, and in an alloy it also counts how the atoms share the space.", "Our own script averages the atoms' charges, and gives any maximum of the density on a bond between two like atoms of a non-metal or metalloid to those atoms.", "Electrons between the atoms, as in an electride, count as an atom's unless the density has a maximum there."], "structure": {"cell": {"a": 18.598, "b": 3.008, "c": 5.031, "beta": 106.11}, "sites": [["Ag", "4i", 0.1225, 0, 0.7961], ["Ag", "4i", 0.375, 0, 0.6971], ["Ga", "2a", 0, 0, 0], ["Ga", "4i", 0.25, 0, 0.2471], ["Al", "2d", 0, 0.5, 0.5]], "relaxed_in": "r²SCAN", "starting_structure": "a calculated one from the Alexandria database"}, "values": {"mean_charges_e": {"Ag": -0.28, "Ga": 0.07, "Al": 0.92}, "charges_of_unlike_sites_e": {"Ag1": -0.33, "Ag2": -0.23, "Ga1": -0.04, "Ga2": 0.12}, "mean_basin_volumes_Å3": {"Ag": 18.3, "Ga": 16.5, "Al": 12.4}}, "ground_state": {"method": "r²SCAN", "program": "our DFT code", "energy_above_hull_meV_per_atom": 75, "magnetic_order": "none"}, "run_times": {"this_property": ["Our DFT code, r²SCAN single point with Bader charges (8 atoms, 784 k-points): 15 s on 16 vCPUs (AMD EPYC)."]}}